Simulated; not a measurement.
{"formula": "SrLaAu10", "space_group": "Pmmm", "property": "Bader charges", "method": {"name": "r²SCAN, with Bader's analysis of the density", "program": "our DFT code", "known_error": "In our tests on over 100 crystals, our DFT code's and VASP's mean charges of an element differed by 0.01 e in the median, and by about 0.3 e at most, in perchlorates, where our DFT code's match a calculation with all the electrons."}, "notes": ["Sites are numbered by element in the order of the structure's list, and are given only where an element's atoms differ by 0.05 e or more.", "A Bader charge is not an oxidation state: in a salt it's usually smaller, and in an alloy it also counts how the atoms share the space.", "Our own script averages the atoms' charges, and gives any maximum of the density on a bond between two like atoms of a non-metal or metalloid to those atoms.", "Electrons between the atoms, as in an electride, count as an atom's unless the density has a maximum there.", "The values leave out spin–orbit coupling."], "structure": {"cell": {"a": 4.647, "b": 5.625, "c": 9.725}, "sites": [["Sr", "1a", 0, 0, 0], ["La", "1g", 0, 0.5, 0.5], ["Au", "1d", 0.5, 0, 0.5], ["Au", "1f", 0.5, 0.5, 0], ["Au", "2q", 0, 0, 0.3347], ["Au", "2r", 0, 0.5, 0.1681], ["Au", "4v", 0.5, 0.2525, 0.2533]], "relaxed_in": "r²SCAN", "starting_structure": "a calculated one from the Alexandria database"}, "values": {"mean_charges_e": {"Sr": 1.5, "La": 1.79, "Au": -0.33}, "charges_of_unlike_sites_e": {"Au1": -0.29, "Au2": -0.3, "Au3": -0.39, "Au4": -0.38, "Au5": -0.29}, "mean_basin_volumes_Å3": {"Sr": 19.0, "La": 22.4, "Au": 21.3}}, "ground_state": {"method": "r²SCAN", "program": "our DFT code", "energy_above_hull_meV_per_atom": 34, "magnetic_order": "none"}, "run_times": {"this_property": ["Our DFT code, r²SCAN single point with Bader charges (12 atoms, 360 k-points): 19 s on 16 vCPUs (AMD EPYC)."]}}